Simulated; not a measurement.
{"formula": "Ti2Co7", "space_group": "Fmmm", "property": "relaxed structure and formation energy", "method": {"name": "r²SCAN", "program": "dft", "known_error": "On magnetic metals in our tests, it missed measured formation enthalpies by 0.08 eV per atom and volumes by 2% on average. Its competing phases and elements may have used any of our builds. Put on one zero, their energies agreed within 0.13 meV per atom in nine of ten, but about one magnetic run in fifty ended in another state."}, "notes": ["The hull is built from a list of measured and predicted phases of these elements, in the same method. Most of those were relaxed by a learned potential and then loosely by DFT, which in a few left the potential's cell as it was.", "In our tests the cohesive energies of 22 transition metals missed by 0.4 eV per atom on average, and a compound carries its elements' errors in proportion.", "The states at the Fermi level are averaged over about 0.1 eV.", "A label such as Co1 counts that element's sites, in the structure's order.", "The formation energy is relative to ω-Ti (lower in r²SCAN than its usual form) and ferromagnetic fcc Co (lower in r²SCAN than its usual form).", "r²SCAN puts the magnetic metals Cr, Fe and Co too low in energy beside many of their compounds, so one that has been made can seem unstable, most of all where that element is among its competing phases. In our tests, the formation energies of CoSb, Co₂P, Zr₂Co, HfCo₂, FeGe, FeSi and Cr₃Si lay about 0.1 to 0.2 eV per atom above measured ones, but those of Pt's alloys with Cr or Fe (CrPt₃, FePt, FePt₃ and Fe₃Pt) lay about as far below.", "r²SCAN can give a metal moments that are too large, or that the real one lacks, and can choose the wrong order."], "structure": {"cell": {"a": 4.444, "b": 8.275, "c": 11.731}, "sites": [["Ti", "8i", 0, 0, 0.3625], ["Co", "4a", 0, 0, 0], ["Co", "8e", 0.25, 0.25, 0], ["Co", "16m", 0, 0.1606, 0.1755]], "relaxed_in": "r²SCAN", "before_relaxation": {"source": "a guess, made by putting other elements into another crystal's structure, and relaxing or resizing it with learned potentials", "space_group": "C2/m", "cell": {"a": 4.38, "b": 8.337, "c": 6.273, "beta": 108.95}, "sites": [["Ti", "4i", 0.3642, 0, 0.7258], ["Co", "2a", 0, 0, 0], ["Co", "4e", 0.25, 0.25, 0], ["Co", "8j", 0.1741, 0.1613, 0.3518]]}}, "values": {"formation_energy_eV_per_atom": -0.149, "energy_above_hull_meV_per_atom": 32, "cohesive_energy_eV_per_atom": 4.87, "band_gap_eV": 0.0, "states_at_fermi_level_per_eV_per_atom": 0.85, "unenhanced_sommerfeld_coefficient_mJ_per_K2_per_mol_of_atoms": 2.01, "density_g_per_cm3": 7.83, "volume_Å3_per_atom": 11.98, "magnetic_order": "ferrimagnetic", "kind_of_order_is_decided_in_this_method": true, "net_moment_μB_per_formula_unit": 9.45, "dimensions_of_bonding": 3, "is_polar": false, "nearest_neighbours_Å": {"Co–Co": 2.22, "Ti–Co": 2.56}, "neighbours": {"Ti": "14 Co at 2.56 to 2.85 Å and 1 Ti at 3.23 Å", "Co1": "8 Co (4 at 2.35 and 4 at 2.45 Å) and 4 Ti at 2.75 Å [icosahedron]", "Co2": "8 Co (2 at 2.22, 2 at 2.35 and 4 at 2.45 Å) and 4 Ti at 2.85 Å [icosahedron]", "Co3": "9 Co at 2.29 to 2.83 Å and 4 Ti (1 at 2.56, 2 at 2.63 and 1 at 2.84 Å)"}, "lowest_mixture_of_other_formulas": [{"formula": "Co", "share_of_atoms": 0.556}, {"formula": "TiCo", "space_group": "Pm-3m", "share_of_atoms": 0.444, "formation_energy_eV_per_atom": -0.408, "structure_is_from": "the Materials Project"}], "energy_above_that_mixture_meV_per_atom": 32}, "notes_on_the_results": {"notes": ["DFT reaches this structure both by itself and after a learned potential has taken the relaxation's first steps. No distortion of lower symmetry was looked for, except any that an order of spins or orbitals brings, so the crystal may be unstable against one.", "The crystal's relaxation began in space group C2/m with 9 atoms in the primitive cell, and ended within 0.03 Å of the higher symmetry of space group Fmmm.", "No other structure of this formula was found to lie lower."]}, "run_times": {"relaxation_and_ground_state": ["The learned potential PET-OMat, first guess at the structure, which DFT may not use (9 atoms): 12 s on 4 vCPUs (AMD EPYC).", "r²SCAN single point, 2 runs (9 atoms, spin-polarised): 30 s (80 k-points) and 39 s (96 k-points) on 4 vCPUs (AMD EPYC).", "r²SCAN single point (9 atoms, 450 k-points, spin-polarised, light settings): 37 s on 16 vCPUs (AMD EPYC).", "r²SCAN relaxation, 8 runs (spin-polarised): from 13 s (9 atoms, 180 k-points, 5 steps) to 79 s (18 atoms, 432 k-points, 4 steps) on 16 vCPUs (AMD EPYC), summing to 5.2 min.", "r²SCAN single point (9 atoms, 450 k-points, light settings): 16 s on 4 vCPUs (AMD EPYC).", "r²SCAN single point, 17 runs (spin-polarised, light settings): from 8 s to 50 s (both of those: 9 atoms, 450 k-points) on 16 vCPUs (AMD EPYC), summing to 6.2 min.", "r²SCAN single point with band energies, 2 runs (9 atoms, 900 k-points, bands at 304 k-points, spin-polarised): 29 to 34 s each on 16 vCPUs (AMD EPYC).", "Together these used 3.6 vCPU-hours."]}}